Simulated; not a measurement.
{"formula": "Ti5Si3", "space_group": "P6_3/mcm", "property": "dilute substitutional solute", "of": {"solute": "P"}, "method": {"name": "r²SCAN supercell, relaxed in a fixed cell and corrected for its strain", "program": "dft", "known_error": "In pure non-magnetic metals, plain r²SCAN missed 22 measured heats of solution by 0.13 eV on average and up to 0.5, 32 changes of volume by 0.6 Å³ and up to 3.8, with transition metals' the worst, and 18 bindings with a vacancy by 0.07 eV and up to 0.2, and all three heats at saturation were 0.3 to 0.7 eV too high; no compound was checked."}, "notes": ["One atom of P took the place of one of Si or Ti in a supercell of 96 atoms that repeats every 10.2 Å, and the atoms were relaxed in the fixed cell. Each of three unlike sites was calculated.", "No site between the atoms was calculated. Each relaxation kept its starting symmetry, so a lower form with less would have been missed. Zero-point motion and the entropy of vibrations are left out.", "An element's sites are numbered in the order in which the structure lists them."], "structure": {"cell": {"a": 7.445, "c": 5.112}, "sites": [["Ti", "4d", "1/3", "2/3", 0], ["Ti", "6g", 0.2506, 0, 0.25], ["Si", "6g", 0.6081, 0, 0.25]], "relaxed_in": "r²SCAN", "starting_structure": "a measured one from the Crystallography Open Database"}, "values": {"replaces": "Si", "heat_of_solution_from_its_element_eV": -3.29, "chemical_potential_of_the_replaced_atom_for_that_heat_from_its_element_eV": -2.13, "heat_of_solution_at_saturation_eV": 0.01, "change_of_volume_Å3_per_solute_atom": -2.7}, "ground_state": {"method": "r²SCAN", "program": "dft", "energy_above_hull_meV_per_atom": 0, "magnetic_order": "none"}, "notes_on_the_results": {"notes": ["Its heat of solution on Si is −3.29 eV, counted from black P (space group Cmce; measured enthalpies start from red P or else from white P, which lies higher), so dissolving it gives off heat. That is for the growth of the host that favours the solute most, with a chemical potential, counted from the element at 0 K, of −2.13 eV for Si, in equilibrium with solid Ti₂Si (structure by analogy). It would be 1.32 eV on Ti1 and 2.06 eV on Ti2, in the growth that favours each. At saturation the heat on Si is 0.01 eV, with chemical potentials, counted from the elements at 0 K, of −2.12 eV for P and −0.95 eV for Si, in equilibrium with solid Ti₇P₄ from the Materials Project and solid Ti₅Si₄ from the Materials Project. With little or no cost even then, it may dissolve far beyond the dilute limit, or form a compound that isn't listed.", "Relaxing moves the nearest atoms: 9 Ti by 0.03 Å inwards on average; 2 Si by 0.06 Å outwards on average. By the cell's stress and the host's bulk modulus, each atom of P would shrink the crystal by 2.7 Å³, or 18% of a mean atom's volume. No moment was put on the solute."]}, "run_times": {"this_property": ["Choice of a supercell: 2 s on 16 vCPUs (Intel Xeon).", "r²SCAN single point, 9 runs: from 11 s (16 atoms, 900 k-points) to 8.7 min (96 atoms, 3×3×3 k-mesh, spin-polarised) on 16 vCPUs (AMD EPYC), summing to 27 min.", "r²SCAN relaxation in a fixed cell, 6 runs (96 atoms, 3×3×3 k-mesh): from 81 s (4 steps) to 4.7 min (13 steps) on 16 vCPUs (AMD EPYC), summing to 13 min.", "Together these used 11 vCPU-hours.", "Its runs, timed or not, include those on the perfect crystal, but not any shared ones behind its elements' energies and its competing phases."]}}